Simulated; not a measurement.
{"formula": "K3Sc2UTe6", "space_group": "C2/m", "property": "band gap", "method": {"name": "HSE06, without phonons or spin–orbit coupling", "program": "dft", "known_error": "We have no test on such magnets, and in our tests on four magnetic dioxides of actinides HSE06 missed the measured gap by 0.3 eV on average."}, "notes": ["Whether the gap is direct is judged in the zone of the magnetic cell, which is twice as large as the crystal's primitive cell and folds its bands.", "Spin–orbit coupling, which is left out, splits a partly filled f shell, and may change this gap markedly.", "The remaining notes are on the crystal's structure and ground state.", "A partly filled 5f shell has several states in r²SCAN, and a calculation can end in one that is up to 0.1 eV per atom above the lowest, with another gap and another ranking of the magnetic orders.", "The ground state's moments on uranium are the spins alone, without the orbital moments that spin–orbit coupling brings. The real moments on uranium, and their order, may be quite different, or they may vanish.", "r²SCAN+rVV10 can choose the wrong magnetic order, or give one to a crystal that really has none."], "caution": "The crystal's structure or ground state is in some doubt; see the notes after the results.", "structure": {"cell": {"a": 7.598, "b": 13.161, "c": 8.477, "beta": 107.46}, "sites": [["K", "2a", 0, 0, 0], ["K", "4g", 0, 0.3391, 0], ["Sc", "4h", 0, 0.1675, 0.5], ["U", "2d", 0, 0.5, 0.5], ["Te", "4i", 0.2169, 0, 0.7045], ["Te", "8j", 0.2448, 0.3244, 0.7067]], "relaxed_in": "r²SCAN+rVV10", "starting_structure": "a calculated one from the Alexandria database"}, "values": {"band_gap_eV": 1.28, "gap_type": "indirect, but nearly direct", "least_direct_gap_eV": 1.3, "band_gap_with_spin_orbit_eV": null}, "ground_state": {"method": "r²SCAN+rVV10", "program": "dft", "energy_above_hull_meV_per_atom": 10, "band_gap_eV": 0.33, "band_gap_with_spin_orbit_eV": 0.26, "magnetic_order": "antiferromagnetic"}, "notes_on_the_results": {"notes": ["HSE06 with spin–orbit coupling isn't set up here for magnets. The change that the coupling makes in r²SCAN+rVV10 would leave a gap of 1.22 eV, but what it does to this partly filled shell there needn't hold in HSE06.", "The remaining notes are on the crystal's structure and ground state.", "The ground state's band edges weren't searched for again with spin–orbit coupling, so its gap with that may be too wide."]}, "run_times": {"this_property": ["HSE06 single point with band energies, with its SCF unconverged, 2 runs (24 atoms, 12 k-points, bands at 7 k-points, spin-polarised): 4.2 to 6.0 min each on 32 vCPUs (Intel Xeon).", "PBEsol+U single point, 2 runs (24 atoms, 4 k-points, spin-polarised): 81 s to 2.9 min each on 4 vCPUs (Intel Xeon).", "PBEsol+U single point (24 atoms, 4 k-points, spin-polarised): 4.4 min on 16 vCPUs (Intel Xeon).", "PBEsol+U search for the lowest filling of the orbitals (24 atoms, 4 k-points, spin-polarised, light settings): 16 min on 4 vCPUs (Intel Xeon).", "HSE06 single point with band energies (24 atoms, 12 k-points, bands at 7 k-points, spin-polarised): 28 min on 32 vCPUs (Intel Xeon).", "Together these used 23 vCPU-hours."]}}